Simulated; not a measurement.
{"formula": "La2Y3Ru2", "space_group": "C2/m", "property": "relaxed structure and formation energy", "method": {"name": "r²SCAN", "program": "dft", "known_error": "On alloys and other crystals with few anions or none in our tests, it missed measured formation enthalpies by 0.05 eV per atom and volumes by 1.5% on average. Its competing phases and elements may have used one too. Put on one zero, their energies agreed within 0.13 meV per atom in nine of ten, but about one magnetic run in fifty ended in another state."}, "notes": ["A learned potential took the relaxation's first steps, and DFT finished it. No distortion of lower symmetry was looked for, except any that an order of spins or orbitals brings, so the crystal may be unstable against one.", "The hull is built from a list of measured and predicted phases of these elements, in the same method. Most of those were relaxed by a learned potential and then loosely by DFT, which in a few left the potential's cell as it was.", "In our tests the cohesive energies of 22 transition metals missed by 0.4 eV per atom on average, and a compound carries its elements' errors in proportion.", "The states at the Fermi level are averaged over about 0.1 eV.", "A label such as Y1 counts that element's sites, in the structure's order.", "The formation energy is relative to double hcp La, hcp Y (ferromagnetic in r²SCAN, unlike the real metal; the moments lower that metal by about 40 meV per Y atom) and hcp Ru.", "Our list of phases has no other structure of this formula, so none was compared."], "structure": {"cell": {"a": 12.367, "b": 3.853, "c": 9.124, "beta": 115.32}, "sites": [["La", "4i", 0.3267, 0, 0.2031], ["Y", "2a", 0, 0, 0], ["Y", "4i", 0.1206, 0, 0.416], ["Ru", "4i", 0.3139, 0, 0.7633]], "relaxed_in": "r²SCAN", "before_relaxation": {"source": "a calculated one from the Alexandria database", "space_group": "C2/m", "cell": {"a": 12.303, "b": 3.885, "c": 9.029, "beta": 115.07}, "sites": [["La", "4i", 0.3313, 0, 0.2016], ["Y", "2a", 0, 0, 0], ["Y", "4i", 0.1216, 0, 0.4193], ["Ru", "4i", 0.3161, 0, 0.7663]]}}, "values": {"formation_energy_eV_per_atom": -0.285, "energy_above_hull_meV_per_atom": 25, "cohesive_energy_eV_per_atom": 4.97, "band_gap_eV": 0.0, "states_at_fermi_level_per_eV_per_atom": 0.73, "unenhanced_sommerfeld_coefficient_mJ_per_K2_per_mol_of_atoms": 1.72, "density_g_per_cm3": 6.31, "volume_Å3_per_atom": 28.07, "magnetic_order": "none", "dimensions_of_bonding": 3, "is_polar": false, "nearest_neighbours_Å": {"La–Ru": 2.7, "Y–Ru": 2.86}, "neighbours": {"La": "2 Ru at 2.70 Å (91° apart), 8 Y at 3.65 to 3.89 Å and 4 La (2 at 3.85 and 2 at 3.88 Å)", "Y1": "4 Ru at 3.07 Å, 4 Y (2 at 3.43 and 2 at 3.85 Å) and 6 La (2 at 3.65 and 4 at 3.89 Å)", "Y2": "3 Ru (2 at 2.86 and 1 at 3.05 Å), 3 Y (1 at 3.43 and 2 at 3.48 Å) and 5 La (2 at 3.78, 1 at 3.81 and 2 at 3.83 Å)", "Ru": "2 La at 2.70 Å and 5 Y (2 at 2.86, 1 at 3.05 and 2 at 3.07 Å)"}, "shortest_distances_of_other_pairs_Å": {"Ru–Ru": 3.85}, "lowest_mixture_of_other_formulas": [{"formula": "Y5Ru2", "space_group": "C2/c", "share_of_atoms": 0.6, "formation_energy_eV_per_atom": -0.323, "structure_is_from": "the Materials Project"}, {"formula": "La2Ru", "space_group": "Pnma", "share_of_atoms": 0.257, "formation_energy_eV_per_atom": -0.319, "structure_is_from": "OQMD"}, {"formula": "La4Ru", "space_group": "I4_1/amd", "share_of_atoms": 0.143, "formation_energy_eV_per_atom": -0.244, "structure_is_from": "Alexandria"}], "energy_above_that_mixture_meV_per_atom": 25}, "notes_on_the_results": {"notes": ["The relaxed crystal is itself among the listed phases, one from Alexandria.", "No lower state came from starting with parallel spins."]}, "run_times": {"relaxation_and_ground_state": ["The learned potential PET-MAD, first guess at the structure, which DFT may not use (7 atoms): 11 s on 4 vCPUs (Intel Xeon).", "r²SCAN single point, 4 runs (7 atoms): from 15 s (189 k-points, light settings) to 33 s (189 k-points, spin-polarised, light settings) on 4 vCPUs (AMD EPYC), summing to 93 s.", "r²SCAN single point (7 atoms, 480 k-points): 9 s on 16 vCPUs (AMD EPYC).", "r²SCAN relaxation (7 atoms, 216 k-points, 5 steps): 16 s on 16 vCPUs (AMD EPYC).", "r²SCAN single point with band energies (7 atoms, 240 k-points, bands at 314 k-points): 18 s on 16 vCPUs (AMD EPYC).", "Together these used 18 vCPU-minutes."]}}